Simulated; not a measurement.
{"formula": "UNi2Ge2", "space_group": "I4/mmm", "property": "magnetic ground state among collinear orders", "method": {"name": "r²SCAN", "program": "dft", "known_error": "On compounds of Ce, Yb and the actinides in our tests, it told rightly whether a magnet has a net moment or is an antiferromagnet in 29 of 41, and gave moments to 30 of 43 that have no magnetic order."}, "notes": ["The moments are spins alone, and a site's is that within a sphere whose radius is about 0.4 of its atom's shortest bond.", "The values with spin–orbit coupling rest on a further run, with no atom moved and the spins started along c. All the others leave it out.", "A real form can lie above another if it is made at high pressure or temperature. DFT can also misrank two forms, as r²SCAN puts rutile above anatase, and hcp Co above bcc.", "A partly filled 5f shell has several states in r²SCAN, and a calculation can end in one that is up to 0.1 eV per atom above the lowest, with another gap and another ranking of the magnetic orders. In our tests, r²SCAN's volumes for metals with moments on uranium ran from 4% too small to 7% too large.", "The moments on uranium are the spins alone, without the orbital moment, which opposes the spin and is usually as large or larger. The real moments on uranium, and their order, may be quite different, and in many such metals they vanish.", "DFT can miss strong correlation in the 5f bands of uranium, so the real states at the Fermi level may be quite different.", "r²SCAN can give a metal moments that are too large, or that the real one lacks, and can choose the wrong order."], "caution": "Some of these results are doubtful; see the notes after them.", "structure": {"cell": {"a": 4.13, "c": 9.462}, "sites": [["U", "2a", 0, 0, 0], ["Ni", "4d", 0, 0.5, 0.25], ["Ge", "4e", 0, 0, 0.3683]], "relaxed_in": "r²SCAN", "starting_structure": "a measured one from the Crystallography Open Database"}, "values": {"magnetic_order": "antiferromagnetic", "kind_of_order_is_decided_in_this_method": false, "net_moment_μB_per_formula_unit": 0.0, "site_moments_μB": {"U": [2.36, -2.36]}, "with_spin_orbit": {"sizes_of_spin_moments_μB": {"U": 2.17}}, "without_it_on_the_same_k_points": {"sizes_of_spin_moments_μB": {"U": 2.35}}, "list_of_orders_from_another_structure_or_filling": [{"order": "the ground state's order (spins opposed in none of the U–U pairs at 4.13 Å and all at 5.56 Å)", "energy_meV_per_magnetic_atom": -358}, {"order": "spins opposed in all of the U–U pairs at 4.13 Å and half at 5.56 Å", "energy_meV_per_magnetic_atom": -341}, {"order": "spins opposed in half of the U–U pairs at 4.13 Å and half at 5.56 Å", "energy_meV_per_magnetic_atom": -188}, {"order": "parallel spins", "energy_meV_per_magnetic_atom": 0}]}, "measured": ["The measured magnetic order of its U atoms is antiferromagnetic, with k = (0, 0, 1), at 10 K, by resonant x-ray scattering, on a single crystal (Wermeille et al., “Investigation of Magnetism in UNi₂Ge₂ by Using X-ray Resonant Exchange Scattering”).", "A real order can be non-collinear, or repeat over a longer distance than any of the few arrangements that are calculated."], "ground_state": {"method": "r²SCAN", "program": "dft", "energy_above_hull_meV_per_atom": 13}, "notes_on_the_results": {"notes": ["By their coarse meshes of k-points, the list's energies can be several meV off.", "The runs in the list of orders had another structure, spin state or filling of the orbitals than the ground state, so their energies don't measure the coupling of its spins.", "The crystal lies 13 meV per atom above another structure of this formula, one built by analogy with a form of UCo₂Ge₂, in space group P4/nmm.", "Spins are parallel out to 4.13 Å, and opposed in all of the U–U pairs at 5.56 Å and in none at 5.84 Å. The spins form alternating (001) layers, 4.7 Å apart.", "This is the lowest state found from nine collinear starts. The list's distances and energies, per U, are from rougher runs with fewer k-points, on one structure close to the final one. With the two compared states relaxed and with the full k-points, this state lies 249 meV per U below parallel spins.", "Its orders lie further apart than couplings of spins could put them, mostly by their fillings of the 5f orbitals, so the order is in doubt."]}}